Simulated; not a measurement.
{"formula": "Ba2Bi2O5", "space_group": "P2_1/c", "property": "lattice thermal conductivity", "of": {"temperature_K": 300}, "method": {"name": "the phonons' Boltzmann equation with three-phonon, four-phonon and isotope scattering, and wave-like tunnelling between branches, on forces from r²SCAN", "program": "The DFT code, phono3py 4.13 and FourPhonon 1.3, with our own scripts for the force constants", "known_error": "In our test of r²SCAN near 300 K on 7 crystals with such strongly damped phonons, it was typically a factor of 1.4 from the measured value, and mostly too low."}, "notes": ["The crystal is taken as perfectly ordered, and any mixing of its elements on one kind of site, as in a solid solution, would usually lower the conductivity, and greatly if their masses differ widely.", "The conductivity is a mean over directions, for the perfect lattice as it is at 0 K, whether or not that survives to this temperature.", "The force constants were fitted to the forces in 78 randomly displaced supercells, with Born charges found by perturbation theory with r²SCAN.", "The strongest bonds set the cubic forces' share, which says little of a loosely held atom.", "The carriers' medians are weighted by the heat that each mode carries, and that of the free path needn't be the product of the other two. These medians follow whichever modes still carry the heat, so more scattering can raise them.", "Branches are counted from the lowest at each wavevector.", "The phonons' mesh has 441 wavevectors, and a listed mode's share of the heat is that of all its equivalent wavevectors together. The modes nearest Γ also stand for the longer waves that the mesh misses, so their shares, and those of the lowest frequencies, depend on the mesh.", "Tunnelling between branches is in the conductivity, and is left out of the shares of the heat and of the medians. Tunnelling isn't calculated again for any figure in grains, with one isotope or without four-phonon scattering.", "The grains' walls are taken to scatter every phonon.", "Wavevectors q are in the reciprocal axes of the conventional cell.", "The vibrations are calculated without spin–orbit coupling, which can shift them with such heavy atoms.", "The remaining notes are on the crystal's structure and ground state.", "With spin–orbit coupling a gap in r²SCAN is usually too narrow, so it needn't be nearer the real one than the gap without."], "caution": "Some of these results are doubtful; see the notes after them.", "values": {"conductivity_W_per_m_K": 1.3, "conductivity_by_axis_W_per_m_K": {"a": 1.4, "b": 1.3, "c": 1.4}, "principal_conductivities_W_per_m_K": [1.0, 1.3, 1.6], "isotopically_pure_conductivity_W_per_m_K": 1.3, "conductivity_in_100_nm_grains_W_per_m_K": 1.2, "lattice_thermal_diffusivity_mm2_per_s": 0.67, "isochoric_heat_capacity_MJ_per_m3_K": 1.93, "heat_carriers": {"median_free_path_nm": 5.3, "median_speed_km_per_s": 1.8, "median_lifetime_ps": 3.5, "percent_of_heat_capacity_that_carries_half_the_heat": 1.7}, "frequency_below_which_heat_is_carried_cm-1": {"50%": 37, "90%": 281}, "percent_of_heat_by_frequency_cm-1": {"0 to 50": 61, "50 to 100": 18, "100 to 150": 5, "150 to 200": 2, "200 to 250": 2, "250 to 300": 3, "300 to 350": 4, "over 350": 5}, "percent_of_heat_by_branch": {"1": 17, "2": 22, "3": 20, "4": 4, "5": 2, "6": 2, "7 to 54": 33}, "modes_that_carry_the_most_heat": [{"branch": 3, "at": "q = (0, 1/7, 0)", "equivalent_wavevectors": 2, "frequency_cm-1": 26, "speed_km_per_s": 3.8, "lifetime_ps": 21, "percent_of_heat": 3.7}, {"branch": 3, "at": "q = (1/7, 1/7, 0)", "equivalent_wavevectors": 4, "frequency_cm-1": 32, "speed_km_per_s": 3.4, "lifetime_ps": 10, "percent_of_heat": 2.4}, {"branch": 3, "at": "q = (0, 0, 1/9)", "equivalent_wavevectors": 2, "frequency_cm-1": 18, "speed_km_per_s": 2.9, "lifetime_ps": 25, "percent_of_heat": 2.2}, {"branch": 3, "at": "q = (0, 1/7, 1/9)", "equivalent_wavevectors": 4, "frequency_cm-1": 32, "speed_km_per_s": 3.3, "lifetime_ps": 9.3, "percent_of_heat": 2.0}, {"branch": 3, "at": "q = (1/7, 0, 0)", "equivalent_wavevectors": 2, "frequency_cm-1": 22, "speed_km_per_s": 3.4, "lifetime_ps": 14, "percent_of_heat": 1.9}, {"branch": 2, "at": "q = (0, 0, 1/9)", "equivalent_wavevectors": 2, "frequency_cm-1": 13, "speed_km_per_s": 2.0, "lifetime_ps": 35, "percent_of_heat": 1.6}, {"branch": 2, "at": "q = (0, 1/7, 1/9)", "equivalent_wavevectors": 4, "frequency_cm-1": 17, "speed_km_per_s": 1.8, "lifetime_ps": 25, "percent_of_heat": 1.6}, {"branch": 2, "at": "q = (0, 1/7, 0)", "equivalent_wavevectors": 2, "frequency_cm-1": 14, "speed_km_per_s": 2.1, "lifetime_ps": 30, "percent_of_heat": 1.6}], "heat_capacity_weighted_anharmonic_linewidth_percent_of_frequency": 6.4, "cubic_forces_at_classical_thermal_displacements_percent_of_harmonic": 19, "four_phonon_percent_of_heat_carrying_phonons_scattering": 14, "tunnelling_percent_of_conductivity": 32}, "structure": {"cell": {"a": 7.415, "b": 7.545, "c": 6.166, "beta": 100.36}, "sites": [["Ba", "4e", 0.3662, 0.0758, 0.2245], ["Bi", "4e", 0.1295, 0.6199, 0.2298], ["O", "2a", 0, 0, 0], ["O", "4e", 0.3091, 0.7316, 0.961], ["O", "4e", 0.3139, 0.0875, 0.7569]], "relaxed_in": "r²SCAN", "starting_structure": "a calculated one from the Materials Project"}, "ground_state": {"method": "r²SCAN", "program": "dft", "energy_above_hull_meV_per_atom": 0, "magnetic_order": "none"}, "notes_on_the_results": {"notes": ["The direction of the lowest principal value lies 39° from the normal to a and b.", "The conductivity would be 12% higher without four-phonon scattering, and unchanged in the relaxation-time approximation.", "Our own correction for the longest sound waves, which phono3py's mesh samples poorly, gives 8% of the conductivity.", "At 300 K its phonons are strongly damped. Heat then also shifts their frequencies, which is left out, and can change the value by a third or more.", "A separate calculation of its harmonic spectrum, by frozen waves, found no imaginary mode at its own wavevectors.", "The remaining notes are on the crystal's structure and ground state.", "Without spin–orbit coupling, a wide gap in r²SCAN of an oxide of Bi is typically within about 10% of the measured edge of absorption."]}, "run_times": {"this_property": ["Drawing of randomly displaced supercells: 2 s on 4 vCPUs (AMD EPYC).", "r²SCAN single point, 68 runs: from 11 s (90 atoms, 2 k-points) to 50 s (90 atoms, 4 k-points) on 16 vCPUs, summing to 27 min.", "r²SCAN single point, 14 runs: from 22 s to 31 s (both of those: 54 atoms, 4 k-points) on 4 vCPUs (AMD EPYC), summing to 6.1 min.", "r²SCAN DFPT permittivity and Born charges with their ground state (18 atoms, 48 k-points, 288-point k-mesh for the field's response in a reduced basis): 81 s on one H100 GPU.", "phono3py and FourPhonon, phonon Boltzmann transport with three-phonon scattering and randomly sampled four-phonon processes, after a fit of force constants to given forces (18 atoms, 441 three-phonon q-points): 8.0 min on 16 vCPUs (AMD EPYC).", "Together these used 9.7 vCPU-hours and 81 s of an H100."]}}